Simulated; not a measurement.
{"formula": "SrTaO2N", "space_group": "Cc", "property": "band gap", "method": {"name": "HSE06, without phonons or spin–orbit coupling, but for the values that name the coupling", "program": "dft", "known_error": "In our tests on 25 oxides of early transition metals to which it gave 2 to 4 eV, HSE06 missed the measured gap, mostly an edge of absorption, by 0.4 eV on average, and was usually too wide."}, "notes": ["The change that spin–orbit coupling makes to the gap is from HSE06 made self-consistent with it.", "Coordinates of k are in the reciprocal axes of the conventional cell."], "structure": {"cell": {"a": 8.088, "b": 8.171, "c": 7.943, "beta": 90.11}, "sites": [["Sr", "4a", 0, 0.0032, 0], ["Sr", "4a", 0.0132, 0.4965, 0.4959], ["Ta", "4a", 0.247, 0.2464, 0.7477], ["Ta", "4a", 0.2635, 0.2361, 0.2453], ["O", "4a", 0.0186, 0.2619, 0.2043], ["O", "4a", 0.2301, 0.2594, 0.4925], ["O", "4a", 0.2748, 0.4955, 0.7422], ["O", "4a", 0.3022, 0.2564, 0.9928], ["N", "4a", 0.0144, 0.2518, 0.7762], ["N", "4a", 0.2607, 0.0016, 0.2427]], "relaxed_in": "r²SCAN", "starting_structure": "a calculated one from the Open Quantum Materials Database"}, "values": {"band_gap_eV": 2.32, "gap_type": "direct", "valence_top_at": "Γ", "conduction_bottom_at": "Γ", "least_direct_gap_eV": 2.32, "band_gap_with_spin_orbit_eV": 2.24, "least_direct_gap_with_spin_orbit_eV": 2.24}, "measured": ["Measured on SrTaO2N (alloy, I4/mcm): band gap 2.2 eV.", "Measured on SrTaO2N (I4/mcm): band gap 2.1 eV.", "Measured on SrTaO2N (perovskite, I4/mcm): band gap 2.2 eV.", "Measured on SrTaO2N (I4/mcm): optical gap 2.1 eV (powder, diffuse reflectance onset).", "Measured on SrTaO2N (perovskite, I4/mcm): optical gap 2.2 eV (diffuse reflectance)."], "ground_state": {"method": "r²SCAN", "program": "dft", "energy_above_hull_meV_per_atom": 0, "band_gap_eV": 1.65, "band_gap_with_spin_orbit_eV": 1.56, "magnetic_order": "none"}, "notes_on_the_results": {"notes": ["The valence bands are as high at the zone-boundary point k = (0, 0, 0.5), to within 0.01 eV.", "The remaining notes are on the crystal's structure and ground state.", "The crystal's relaxation began in space group P1 with 20 atoms in the primitive cell, and ended within 0.03 Å of the higher symmetry of space group Cc."]}, "run_times": {"this_property": ["HSE06 single point, 2 runs (20 atoms): 17 s (18 k-points) and 24 s (32 k-points) on 16 vCPUs.", "HSE06+SOC single point (20 atoms, 18 k-points): 97 s on 16 vCPUs (AMD EPYC).", "Together these used 37 vCPU-minutes."]}}